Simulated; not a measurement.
{"formula": "MoS2", "space_group": "R3m", "property": "a calculation that gave no result", "of": {"calculation": "a search for hops in a learned potential", "settings": {"ion": "S", "by": "interstitial"}}, "method": {"name": "a search for hops in a learned potential, for the crystal as relaxed in r²SCAN+rVV10", "program": "UPET 0.3.1, and the DFT code"}, "caution": "The crystal's structure or ground state is in some doubt; see the notes after the results.", "structure": {"cell": {"a": 3.175, "c": 18.585}, "sites": [["Mo", "3a", 0, 0, 0], ["S", "3a", 0, 0, 0.2497], ["S", "3a", 0, 0, 0.417]], "relaxed_in": "r²SCAN+rVV10", "starting_structure": "a measured one from the Crystallography Open Database"}, "ground_state": {"method": "r²SCAN+rVV10", "program": "dft", "energy_above_hull_meV_per_atom": 0, "magnetic_order": "none"}, "notes_on_the_results": {"notes": ["No barrier is given for interstitial S, since the learned potential PET-MAD lets the extra S bond to another, as a neutral atom would and an ion wouldn't, so it may have missed the ion's own hops. So DFT had no sound path to calculate. The search ran in the learned potential PET-MAD, in a supercell of 48 atoms that repeats every 9.6 Å, with the crystal's lattice held. The interstitial and its saddles were then relaxed again in a cell of 192 atoms (15.9 Å), whose energies are given. The potential has no notion of charge. The interstitial can rest in several forms. Form A is at (0.33, 0.67, 0.16), with 1 S at 1.87 Å. Form B, which is 0.08 eV higher, is at (0.00, 0.00, 0.18), with 1 S at 1.87 Å. Form C, which is 0.73 eV higher, is a pair of S atoms 1.94 Å apart that share one S2 site. Form D, which is 0.71 eV higher, is a pair of S atoms 1.96 Å apart that share one S1 site. Energies are counted from the interstitial's lowest form. The interstitial's lowest hops are one from form A to form B, of 1.76 Å, with its saddle at 0.30 eV; one from form C to form C, in which the interstitial only turns in place, 2 atoms moving by 1.07 and 1.04 Å, at 0.96 eV (0.60 in the smaller cell); one from form A to form D, in which 2 atoms move together, by 1.72 and 0.80 Å, at 1.21 eV (0.92 in the smaller cell). Of 40 candidate hops, 5 were followed to a saddle, and 2 of those proved to be several hops in a row. As the potential relaxes them, without DFT, the hops that it followed to a saddle cross the crystal in the ab plane at 0.30 eV. That figure doesn't count as a value. Every barrier, place, length and energy here, but the perfect crystal's, comes from structures that the learned potential relaxed and DFT didn't. In the supercell the potential has 0.24 eV for the saddle that limits its own easiest path, and on the same structures, with no atom moved, a second potential, PET-OMat, has 0.03 eV.", "The remaining notes are on the crystal's structure and ground state.", "At its size, the gap in r²SCAN+rVV10 is typically 20 to 40% too narrow, by our tests, and can be under half the real one."]}, "run_times": {"this_calculation": ["The learned potential PET-MAD, relaxations and nudged elastic bands for an interstitial's hops (49 atoms, at least 5 paths, minima and saddles relaxed again with 193 atoms): 9.4 min on 16 vCPUs (Intel Xeon)."]}}